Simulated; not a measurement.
{"formula": "V2InC", "space_group": "P6_3/mmc", "property": "electric field gradients and quadrupole couplings", "method": {"name": "r²SCAN", "program": "dft", "known_error": "In our tests on 74 crystals, 83 quadrupole couplings of various elements lay typically 10% from the measured ones, and within 25% four times in five, though small ones can be far off."}, "notes": ["The gradients are for atoms at rest. Vzz is the tensor's principal value of largest size. A coupling is the size of eQVzz/h, for the isotope's tabulated quadrupole moment Q (Stone, IAEA, INDC(NDS)-0833, 2021).", "Spin–orbit coupling is left out, which can move the gradients at and beside In. In our tests it moved some heavy elements' by next to nothing, and Bi's in Bi₂Se₃ by over half."], "caution": "Some of these results are doubtful; see the notes after them.", "structure": {"cell": {"a": 3.007, "c": 13.527}, "sites": [["V", "4f", "1/3", "2/3", 0.5776], ["In", "2c", "1/3", "2/3", 0.25], ["C", "2a", 0, 0, 0]], "relaxed_in": "r²SCAN", "starting_structure": "a calculated one from the Materials Project"}, "values": {"sites": {"V": {"Vzz_1e21_V_per_m2": 1.3, "asymmetry": 0.0, "isotope": "51V", "quadrupole_coupling_size_MHz": 1.64, "highest_NQR_line_MHz": 0.351}, "In": {"Vzz_1e21_V_per_m2": -19.8, "asymmetry": 0.0, "Vzz_axis": "along c", "isotope": "115In", "quadrupole_coupling_size_MHz": 370, "highest_NQR_line_MHz": 61.6}, "C": {"Vzz_1e21_V_per_m2": 0.13, "asymmetry": 0.0}}}, "ground_state": {"method": "r²SCAN", "program": "dft", "energy_above_hull_meV_per_atom": 0, "magnetic_order": "none"}, "notes_on_the_results": {"notes": ["By Löwdin's projections, In's p orbital along the axis of Vzz holds 1.04 electrons, and the two across it 0.68 each on average. These counts move charge from anions to cations, so they compare only between sites with like neighbours, and to about 0.03 electron. In our tests such counts followed large changes of a gradient, but not always those of about 10%.", "At V and C, a coarser mesh of k-points may change the gradient by up to a quarter, or by 0.04 × 10²¹ V/m² where it is small."]}, "run_times": {"this_property": ["r²SCAN single point with electric field gradients (8 atoms, 4,374 k-points): 10 s on 16 vCPUs (AMD EPYC).", "r²SCAN single point with electric field gradients (8 atoms, 2,205 k-points): 12 s on 4 vCPUs (AMD EPYC).", "r²SCAN single point (8 atoms, 1,024 k-points): 13 s on 4 vCPUs (AMD EPYC).", "Together these used 4.3 vCPU-minutes."]}}